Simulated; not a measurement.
{"formula": "MgZnTe2", "space_group": "I-42d", "property": "point defect", "of": {"defect": "V on Mg's site"}, "method": {"name": "HSE06 supercell at one k-point, with the atoms held where r²SCAN+rVV10 left them after a search in PBEsol, and corrected for its size", "program": "VASP 6.6.1, with our DFT code for the band gap and the permittivities, and pydefect 0.10.1 for the correction", "known_error": "Twelve levels of V to Ni in five semiconductors, none an oxide or halide, lay 0.2 eV too near the valence band on average and up to 0.75."}, "notes": ["Charges from +3 to −3 were calculated, in a supercell of 48 atoms whose images lie 11.7 Å apart. There, at one mean-value k-point, away from Γ, VASP relaxed 36 defect structures with PBEsol, and then, with r²SCAN+rVV10, the best at each charge that the defect held. A relaxation stops, often at its first step in the second functional, once it is predicted to gain under 4 meV more in the first or 8 meV in the second, and that gain is counted. One that runs out of steps may have up to 50 meV left. The size correction (after Kumagai and Oba) uses a static permittivity of 8.6 to 8.7 by axis.", "Where V has a partly filled d or f shell, its levels are less sure, since its structures and spins come from semilocal functionals, and a hybrid too can misplace such a shell.", "Only the nearest neighbours are listed, so longer bonds may be left out.", "The remaining notes are on the crystal's structure and ground state.", "The gap in r²SCAN+rVV10 is typically 20 to 30% too narrow, by our tests.", "With spin–orbit coupling a gap in r²SCAN+rVV10 is usually too narrow, so it needn't be nearer the real one than the gap without."], "caution": "Some of these results are doubtful; see the notes after them.", "structure": {"cell": {"a": 6.289, "c": 12.42}, "sites": [["Mg", "4a", 0, 0, 0], ["Zn", "4b", 0, 0, 0.5], ["Te", "8d", 0.2686, 0.25, 0.125]], "relaxed_in": "r²SCAN+rVV10", "starting_structure": "a calculated one from the Alexandria database"}, "values": {"host_band_gap_eV": 2.79, "stable_charges": [1, 0, -1], "transition_levels": [{"charges": "+1/0", "above_valence_band_eV": 0.79, "below_conduction_band_eV": 2.0}, {"charges": "0/-1", "above_valence_band_eV": 2.6, "below_conduction_band_eV": 0.19}]}, "ground_state": {"method": "r²SCAN+rVV10", "program": "our DFT code", "energy_above_hull_meV_per_atom": 16, "magnetic_order": "none"}, "notes_on_the_results": {"notes": ["VASP then ran HSE06 on five of the defect's structures and on the perfect cell, with the atoms held. Those are the states that were stable in r²SCAN or might become so, with any other spin that lay lowest in PBEsol but that neither of the two could hold, and the hybrid hasn't tested any other charge. The valence-band top is the perfect cell's highest level, moved by r²SCAN's step from its k-point to the true top, and the gap of 2.8 eV is HSE06's by our DFT code. These values leave out spin–orbit coupling, which narrows the ground state's gap by 0.26 eV.", "As the Fermi level rises through the gap, the defect's charge goes from +1 to 0, then −1. (+1/0) lies 0.79 eV above the valence-band top and 2.00 eV below the conduction-band bottom. (0/−1) lies 2.60 eV above the valence-band top and 0.19 eV below the conduction-band bottom.", "Counting from the valence-band top, the study from r²SCAN+rVV10's energies, in the same gap, has (+1/0) at 1.04 eV; (0/−1) at 2.49 eV.", "At a charge of +1, with two unpaired electrons and 88% of the atoms' spin on one V, it has 4 Te at 2.69 Å, where Mg had 4 Te at 2.78 Å. At a charge of 0, with three unpaired electrons and 95% of the atoms' spin on one V, it has 4 Te at 2.76 Å, where Mg had 4 Te at 2.78 Å. At a charge of −1, with four unpaired electrons and 93% of the atoms' spin on one V, it has 4 Te at 2.73 to 2.78 Å, where Mg had 4 Te at 2.78 Å.", "In HSE06 some of the charge is in a band at a charge of +2 and −3, so those are left out.", "HSE06 often makes so wide a gap too narrow, by a few tenths of an eV or, in the widest, by over 2 eV, so levels may lie further from one edge or both than is given, and one just inside the true gap may be missed."]}, "run_times": {"this_property": ["Our DFT code, r²SCAN single point, 2 runs (8 atoms): 8 s (36 k-points) and 10 s (147 k-points) on 4 vCPUs (AMD EPYC).", "Our DFT code, r²SCAN single point with band energies, 3 runs (8 atoms): from 8 s (36 k-points, bands at 3 k-points) to 14 s (36 k-points, bands at 39 k-points) on 4 vCPUs (AMD EPYC), summing to 34 s.", "Our DFT code, HSE06 single point with band energies (8 atoms, 75 k-points, bands at 3 k-points): 77 s on 16 vCPUs (AMD EPYC).", "Our DFT code, r²SCAN DFPT Γ-point phonons, permittivity and Born charges with their ground state (8 atoms, 75 k-points, further k-points of its own for the field's response): 46 s on 16 vCPUs (AMD EPYC).", "pydefect, finite-size charge corrections, 43 runs: 2 to 4 s each on 4 vCPUs, summing to 1.8 min.", "Its runs, timed or not, include those on the perfect crystal, and the semilocal search for the defect's structures."]}}